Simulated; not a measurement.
{"formula": "Li2MgBr4", "space_group": "Cmmm", "property": "point defect", "of": {"defect": "interstitial Br"}, "method": {"name": "r²SCAN supercell at one k-point, searched from several starting structures in PBEsol, corrected for its size, and set against HSE06's band edges", "program": "VASP 6.6.1, with our DFT code for the band edges and the permittivity, and pydefect 0.10.1 for the correction"}, "notes": ["Charges from +3 to −1 were calculated, in a supercell of 56 atoms whose images lie 11.0 Å apart. There, at one mean-value k-point, away from Γ, VASP relaxed 16 defect structures with PBEsol, and then, with r²SCAN, the best at each charge that the defect held. A relaxation stops, often at its first step in the second functional, once it is predicted to gain under 4 meV more in the first or 8 meV in the second, and that gain is counted. One that runs out of steps may have up to 50 meV left. The size correction (after Kumagai and Oba) uses a static permittivity of 9.3 to 10.4 by axis.", "Aligned by the mean electrostatic potential, HSE06's valence-band top lies 0.47 eV below r²SCAN's, and its conduction-band bottom 0.06 eV below r²SCAN's, whose gap is 5.39 eV with the supercell's settings. Unless it is said below, a deep level stays put while those edges move, so its depth changes by that edge's shift.", "Br₂ is taken as no richer than at 1000 K and 1 bar, and all else is at 0 K.", "The remaining notes are on the crystal's structure and ground state.", "The gap of a halide in r²SCAN is typically 25 to 35% too narrow, by our tests."], "caution": "Some of these results are doubtful; see the notes after them.", "structure": {"cell": {"a": 7.791, "b": 11.025, "c": 3.864}, "sites": [["Li", "4e", 0.25, 0.25, 0], ["Mg", "2c", 0.5, 0, 0.5], ["Br", "4g", 0.2615, 0, 0], ["Br", "4j", 0, 0.2579, 0.5]], "relaxed_in": "r²SCAN", "starting_structure": "a calculated one from the Materials Project"}, "values": {"host_band_gap_eV": 5.8, "stable_charges": [1, 0, -1], "transition_levels": [{"charges": "+1/0", "above_valence_band_eV": 2.33, "below_conduction_band_eV": 3.47}, {"charges": "0/-1", "above_valence_band_eV": 3.05, "below_conduction_band_eV": 2.76}], "formation_energy_with_fermi_level_at_valence_band_top_eV": {"+1": 1.23, "0": 3.56, "-1": 6.61}, "formation_energy_with_fermi_level_in_mid_gap_eV": 3.56, "growth_for_these_energies": {"favours_the_defect": "most", "chemical_potentials_from_elements_at_0_K_eV": {"Br": -1.08}, "in_equilibrium_with": ["Br₂ gas at 1000 K and 1 bar"]}, "opposite_growth": {"chemical_potentials_from_elements_at_0_K_eV": {"Br": -2.57}, "in_equilibrium_with": ["elemental Mg", "solid MgBr₂ from the Materials Project"], "adds_to_formation_energy_eV": 1.49}, "unpaired_electrons": {"+1": 0, "0": 1, "-1": 0}, "capture_of_a_carrier": {"charge_before": -1, "captures": "hole", "zero_phonon_line_eV": 3.05, "relaxation_energy_eV": 1.62, "mean_phonon_energy_meV": 16, "huang_rhys_factor": 102.2, "classical_barrier_to_nonradiative_capture_eV": 0.32, "emission_peak_if_radiative_eV": 1.43, "emission_width_at_300_K_eV": 0.69}}, "ground_state": {"method": "r²SCAN", "program": "our DFT code", "energy_above_hull_meV_per_atom": 2, "magnetic_order": "none"}, "notes_on_the_results": {"notes": ["At a charge of −1, it has 2 Li at 2.44 Å and 2 Mg at 2.64 Å, and 2 Br atoms have moved 1.0 Å away from it. At a charge of 0, with one unpaired electron and 83% of the atoms' spin on two Br, it has 2 Li at 2.55 Å and 3 Br at 2.66 to 3.09 Å, and one Br atom has moved 1.0 Å away from it. At a charge of +1, it has 2 Br at 2.48 Å.", "These energies put the crystal 2 meV per atom above its competing phases of other formulas, which is within the functional's error, so it is taken as level with them, which narrows the chemical potentials' range or fixes them. From its element at 0 K, whatever else that would form, it costs 1.08 eV less.", "At a charge of −1 the defect can capture a hole from the valence-band top, which frees 3.05 eV. The atoms then move, by 16.2 amu^½ Å in mass-weighted distance, and give 1.62 eV to phonons, so the emission peaks at 1.43 eV. Of that relaxation, 0.32 eV is the correction for the cell's size, mostly for the ions' polarisation beyond it. The motion and its forces are only those within the cell. By the forces that set off that motion, the phonons' mean energy is 16 meV, and so the Huang–Rhys factor is 102. That makes the band 0.38 eV wide at half its height in the cold, and 0.69 eV at 300 K. The two states' parabolas cross 0.32 eV up, which is the classical barrier to capture without light. Any error in HSE06's gap passes into these energies. Stiff modes rule the phonons' mean energy, so the Huang–Rhys factor is a lower bound. The hole is taken from its band's edge, though by this method it first traps itself in this crystal, by 0.73 eV, which would lower the zero-phonon line by as much. In our tests in GaN, this method's emission peaks were 0.15 to 0.9 eV too low.", "These numbers aren't settled, and are only for information. With the Fermi level at the valence-band top, the formation energy came out at 1.59 eV at a charge of +2.", "With the Fermi level at the valence-band top, the formation energy is 2.27 eV at a charge of +3. By these runs that charge is never stable, and in a larger cell the defect may not keep it.", "Each charge's spin was chosen at a k-point that splits degenerate levels, and in PBEsol unless another came close there, so a higher one may be the true one. Only its likeliest places were calculated, so a lower one may have been missed. Only the nearest neighbours are listed, so longer bonds may be left out. HSE06 often makes so wide a gap too narrow, by a few tenths of an eV or, in the widest, by over 2 eV, so levels may lie further from one edge or both than is given, and one just inside the true gap may be missed. The edges' error also passes into the formation energies of charged states, and of those with a shallow or localised carrier.", "The remaining notes are on the crystal's structure and ground state.", "Learned potentials relaxed some other structures of this formula and put them higher, and DFT didn't calculate them, so one may still be lower."], "on_the_method": {"known_error": "This sort of defect wasn't checked systematically, but donors' levels deeper than 0.1 eV were 0.4 eV from measured ones on average, and anion vacancies' 0.6 eV; formation energies were 0.5 eV off for Schottky and Frenkel pairs, nearly all in halides, and a like calculation of neutral oxygen vacancies was 0.8 eV off."}}, "run_times": {"this_property": ["Our DFT code, r²SCAN single point (7 atoms, 54 k-points): 5 s on 4 vCPUs (Intel Xeon).", "Our DFT code, HSE06 single point with band energies (7 atoms, 45 k-points, bands at 1 k-point): 10 s on 16 vCPUs (Intel Xeon).", "Our DFT code, r²SCAN single point with band energies (7 atoms, 128 k-points, bands at 4 k-points): 6 s on 4 vCPUs (Intel Xeon).", "Our DFT code, r²SCAN DFPT Γ-point phonons, permittivity and Born charges with their ground state (7 atoms, 54 k-points, further k-points of its own for the field's response): 15 s on 16 vCPUs (AMD EPYC).", "pydefect, finite-size charge corrections, 19 runs: 2 to 3 s each on 4 vCPUs (AMD EPYC), summing to 43 s.", "Its runs, timed or not, include those on the perfect crystal, and any on an element, but not those behind its hull of competing phases."]}}